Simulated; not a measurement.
{"formula": "CoIn(BO3)2", "space_group": "R-3", "property": "electronic permittivity and Born charges", "method": {"name": "HSE06 perturbation theory, with the ions held, on the structure from r²SCAN+U (U = 2.3 eV on Co)", "program": "dft", "known_error": "In our tests of HSE06 on 19 crystals without moments, the electronic permittivity was typically 2% from the measured one, and at worst 35% too low."}, "notes": ["The indices and the reflectance, at normal incidence, hold well below the gap and above the vibrations, and the polarisability is by Clausius and Mossotti's relation. A single permittivity is a mean over directions, and the single index and the reflectance follow from the mean electronic permittivity. The principal indices are listed lowest first, and the birefringence is their spread.", "Tensors have x along a and y in the plane of a and b, and a Born tensor is that of the atom at its site's listed position, with a row for each direction of the field.", "The structure's stability wasn't tested in HSE06.", "The remaining notes are on the crystal's structure and ground state.", "In a compound of low-spin Fe, Co or Ni without moments, the gap in r²SCAN+U can be too wide as well as too narrow."], "values": {"electronic_permittivity": 4.06, "refractive_index": 2.02, "principal_refractive_indices": [1.905, 2.069, 2.069], "birefringence": 0.164, "reflectance_below_the_gap": 0.113, "electronic_polarisability_Å3_per_formula_unit": 11.0, "electronic_permittivity_tensor": [[4.28, 0, 0], [0, 4.28, 0], [0, 0, 3.63]], "born_charges_e": [{"site": "Co", "mean": 2.69, "tensor": [[2.81, 0.11, 0], [-0.11, 2.81, 0], [0, 0, 2.45]]}, {"site": "In", "mean": 3.73, "tensor": [[3.55, -0.11, 0], [0.11, 3.55, 0], [0, 0, 4.1]]}, {"site": "B", "mean": 2.33, "tensor": [[3.08, 0.32, 0], [-0.32, 3.08, 0], [0, 0, 0.83]]}, {"site": "O", "mean": -1.85, "tensor": [[-2.09, -0.65, -0.54], [-0.44, -2.08, 0.14], [-0.39, 0.11, -1.37]]}]}, "structure": {"cell": {"a": 4.638, "c": 14.679}, "sites": [["Co", "3a", 0, 0, 0], ["In", "3b", 0, 0, 0.5], ["B", "6c", 0, 0, 0.2599], ["O", "18f", 0.0247, 0.3846, 0.4101]], "relaxed_in": "r²SCAN+U (U = 2.3 eV on Co)", "starting_structure": "a calculated one from the Alexandria database"}, "ground_state": {"method": "r²SCAN+U", "program": "dft", "energy_above_hull_meV_per_atom": 29, "magnetic_order": "none"}, "notes_on_the_results": {"notes": ["The remaining notes are on the crystal's structure and ground state.", "The crystal's relaxation began in space group P-1 with 10 atoms in the primitive cell, and ended within 0.03 Å of the higher symmetry of space group R-3."]}, "run_times": {"this_property": ["HSE06 single point (10 atoms, 60 k-points): 12 s on 16 vCPUs (Intel Xeon).", "HSE06 DFPT permittivity and Born charges with their ground state (10 atoms, 60 k-points, further k-points of its own for the field's response): 24 s on 16 vCPUs (AMD EPYC).", "Together these used 9.6 vCPU-minutes."]}}